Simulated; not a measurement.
{"series": "The residual resistivity of Ru2Al3 (Os2Al3 type) with O between the sites", "what_changes": "their number", "about": "These values are gathered from the members' own records, and the series may have further members that aren't given here. A pair of members is compared in the methods that have both. The methods disagree on it if two put it in opposite orders, each by more than any stated margin, and it's otherwise too close to tell if one is within that margin. Signs are counted likewise. A percentage is null where the mean size is within the margin. Agreement between methods doesn't show that they're right.", "quantities": [{"quantity": "the residual resistivity, in µΩ·cm", "methods_and_checks": ["The Kubo–Greenwood formula on plane-wave DFT in VASP, with our own extrapolation from an added scattering rate η to none, in three random supercells of about 200 sites, with their atoms at rest after relaxations by a learned potential and then PBEsol. That potential alone chose the place between the sites. The cells' scatter leaves a value unsure by several per cent or more, in all the methods alike, so close members' order is unsure. We didn't calculate whether a crystal would hold so much disorder. We compared about 680 of our results with about 3 defects for each 100 sites, in PBEsol, with the dilute limit by another method and program, which they needn't match exactly. In hosts with ample carriers, about 530 defects with no spin gave a median of 0.99 times that limit, with four fifths between 0.78 and 1.22 times, and all between 0.3 and 2.5. Another 70 weak scatterers, whose limit is under 5 µΩ·cm, gave 0.8 to 2.3 times, and 34 that were run with spin 0.2 to 1.9. In semimetals and other hosts with few carriers, 46 gave 0.1 to 3.3 times. That leaves out the cases that we call unresolved and ten whose guests lay in another place, and no larger amount was compared. The functionals share these errors, so their spread is no bound on them. This method narrowly passed its lab check on crystals. r²SCAN (or PBEsol, for three with moments) was off by a factor of 1.32 on average, where our limit for passing is 1.35, against the measured residual resistivities of 21 crystals with 2 to 26% of vacancies or solutes. It gave 0.6 to 1.3 times the measured value, but 3.5 times for one nitride whose perfect crystal is unstable. It put in the right order all ten pairs that differ only in amount, and whose measured values differ by over 20%. None had interstitials or exchanged atoms, and none was of NiAl, TiN, Ru, Mo, Rh or Ir."], "members": [{"member": "3.0 for each 100 of all its sites", "note": "In r²SCAN, PBEsol and LDA a higher range of η moves the value by over 20%.", "r²SCAN": 45.6, "PBEsol": 51.6, "LDA": 51.8}, {"member": "6.0 for each 100 of all its sites", "note": "In PBEsol and LDA the cells differ so much that the value is over 15% unsure. A cell changed its shape by 4%, which a film's surroundings might not allow.", "r²SCAN": 77.5, "PBEsol": 85.0, "LDA": 85.2}, {"member": "12.0 for each 100 of all its sites", "note": "In r²SCAN the cells differ so much that the value is over 15% unsure. A cell changed its shape by 8%, which a film's surroundings might not allow. So it may no longer have the named structure.", "r²SCAN": 73.4, "PBEsol": 67.5, "LDA": 67.1}], "agreement": {"margin": 2.0, "all methods": {"on_each_member's_sign": {"agree": 3, "disagree": 0}, "on_each_pair's_order": {"agree": 3, "disagree": 0}}, "PBEsol against r²SCAN": {"on_each_member's_sign": {"agree": 3, "disagree": 0}, "on_each_pair's_order": {"agree": 3, "disagree": 0}, "mean_difference": 2.53, "mean_absolute_difference_as_percent_of_the_mean_size": 9.9, "mean_absolute_difference_in_changes_between_members_as_percent_of_their_mean_size": 42.0}, "LDA against r²SCAN": {"on_each_member's_sign": {"agree": 3, "disagree": 0}, "on_each_pair's_order": {"agree": 3, "disagree": 0}, "mean_difference": 2.53, "mean_absolute_difference_as_percent_of_the_mean_size": 10.3, "mean_absolute_difference_in_changes_between_members_as_percent_of_their_mean_size": 43.9}}}]}